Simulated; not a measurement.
{"formula": "Sr6CuSb2", "space_group": "P-62m", "property": "electric field gradients and quadrupole couplings", "method": {"name": "r²SCAN+rVV10", "program": "dft", "known_error": "In our tests on 74 crystals, 83 quadrupole couplings of various elements lay typically 10% from the measured ones, and within 25% four times in five, though small ones can be far off."}, "notes": ["The gradients are for atoms at rest. Vzz is the tensor's principal value of largest size. A coupling is the size of eQVzz/h, for the isotope's tabulated quadrupole moment Q (Stone, IAEA, INDC(NDS)-0833, 2021). A site's number counts its element's sites in the structure's order.", "Spin–orbit coupling is left out, which can move the gradients at and beside Sb. In our tests it moved some heavy elements' by next to nothing, and Bi's in Bi₂Se₃ by over half."], "caution": "Some of these results are doubtful; see the notes after them.", "structure": {"cell": {"a": 8.81, "c": 4.833}, "sites": [["Sr", "3f", 0.4151, 0, 0], ["Sr", "3g", 0.7505, 0, 0.5], ["Cu", "1a", 0, 0, 0], ["Sb", "2d", "1/3", "2/3", 0.5]], "relaxed_in": "r²SCAN+rVV10", "starting_structure": "a calculated one from the Alexandria database"}, "values": {"sites": {"Sr1": {"Vzz_1e21_V_per_m2": -2.24, "asymmetry": 0.9, "isotope": "87Sr", "quadrupole_coupling_size_MHz": 16.5, "highest_NQR_line_MHz": 2.56}, "Sr2": {"Vzz_1e21_V_per_m2": 3.04, "asymmetry": 0.22, "isotope": "87Sr", "quadrupole_coupling_size_MHz": 22.4, "highest_NQR_line_MHz": 3.72}, "Cu": {"Vzz_1e21_V_per_m2": 4.05, "asymmetry": 0.0, "Vzz_axis": "along c", "isotope": "63Cu", "quadrupole_coupling_size_MHz": 21.5, "highest_NQR_line_MHz": 10.8}, "Sb": {"Vzz_1e21_V_per_m2": 0.16, "asymmetry": 0.0, "isotope": "121Sb", "quadrupole_coupling_size_MHz": 2.09, "highest_NQR_line_MHz": 0.626}}}, "ground_state": {"method": "r²SCAN+rVV10", "program": "dft", "energy_above_hull_meV_per_atom": 89, "magnetic_order": "none"}, "notes_on_the_results": {"notes": ["By Löwdin's projections, Cu's d orbitals hold 9.74 electrons, and dxy + dx²−y² − (dxz + dyz)/2 − dz² is +0.01, with z along the axis of Vzz. These counts move charge from anions to cations, so they compare only between sites with like neighbours, and to about 0.03 electron. A positive imbalance makes Vzz more positive, but uneven p orbitals, which aren't counted, often outweigh it.", "At Sr1, Sr2 and Sb, a coarser mesh of k-points may change the gradient by up to a quarter, or by 0.04 × 10²¹ V/m² where it is small.", "Where the asymmetry is near 1, Vzz's sign and axis say little.", "The remaining notes are on the crystal's structure and ground state.", "No moments are counted, by the atomic spheres and the net moment, but the run that gives the ground state's energy is spin-polarised, which the real crystal may not be. Its spin density's absolute value adds up to 0.13 μB per atom. Other results here may be for a state without spin."]}, "run_times": {"this_property": ["r²SCAN+rVV10 single point with electric field gradients, 2 runs (9 atoms): 20 s (832 k-points) and 26 s (1,700 k-points) on 16 vCPUs.", "r²SCAN+rVV10 single point, 2 runs (9 atoms, 360 k-points, spin-polarised): 63 to 69 s each on 16 vCPUs (AMD EPYC).", "Together these used 47 vCPU-minutes."]}}